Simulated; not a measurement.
{"formula": "Cs2TlMoCl6", "space_group": "Fm-3m", "property": "electric field gradients and quadrupole couplings", "method": {"name": "r²SCAN+U+rVV10 (U = 2.7 eV on Mo)", "program": "dft", "known_error": "In our tests on 74 crystals, none a known magnet or with a U, 83 quadrupole couplings lay typically 10% from the measured ones, but small ones can be far off, and in four salts with nearly degenerate d orbitals Fe's Mössbauer splittings were mostly 1.6 to 3 times too large."}, "notes": ["The gradients are for atoms at rest. Vzz is the tensor's principal value of largest size. A coupling is the size of eQVzz/h, for the isotope's tabulated quadrupole moment Q (Stone, IAEA, INDC(NDS)-0833, 2021).", "Spin–orbit coupling is left out, which can move the gradients at and beside Tl. In our tests it moved some heavy elements' by next to nothing, and Bi's in Bi₂Se₃ by over half.", "We haven't compared a gradient at Tl with measurement, so the known error doesn't cover it.", "The gradients are those of the magnetic state, whose order, uneven filling of the orbitals or slight distortion can give a site a gradient or an asymmetry that the structure's symmetry forbids. Where it makes a site's atoms differ, the largest is given. An NQR line leaves out the hyperfine field of that order, which would split it.", "The remaining notes are on the crystal's structure and ground state.", "r²SCAN+U+rVV10 can choose the wrong magnetic order, or give one to a crystal that really has none."], "caution": "The crystal's structure or ground state is in some doubt; see the notes after the results.", "values": {"sites": {"Cs": {"Vzz_1e21_V_per_m2": 0.0}, "Tl": {"Vzz_1e21_V_per_m2": -0.023, "asymmetry": 0.0}, "Mo": {"Vzz_1e21_V_per_m2": 0.022, "asymmetry": 0.0, "isotope": "95Mo", "quadrupole_coupling_size_MHz": 0.012, "highest_NQR_line_MHz": 0.003}, "Cl": {"Vzz_1e21_V_per_m2": 11.0, "asymmetry": 0.0, "Vzz_axis": "along ⟨100⟩ (towards a neighbouring Mo)", "isotope": "35Cl", "quadrupole_coupling_size_MHz": 21.6, "highest_NQR_line_MHz": 10.8}}}, "structure": {"cell": {"a": 10.876}, "sites": [["Cs", "8c", 0.25, 0.25, 0.25], ["Tl", "4a", 0, 0, 0], ["Mo", "4b", 0.5, 0.5, 0.5], ["Cl", "24e", 0.2735, 0, 0]], "relaxed_in": "r²SCAN+U+rVV10 (U = 2.7 eV on Mo)", "starting_structure": "a calculated one from the Alexandria database"}, "ground_state": {"method": "r²SCAN+U+rVV10", "program": "dft", "energy_above_hull_meV_per_atom": 9, "magnetic_order": "antiferromagnetic"}, "notes_on_the_results": {"notes": ["Among the atoms of Cl, Vzz lies along 3 different directions.", "By Löwdin's projections, Cl's p orbital along the axis of Vzz holds 1.69 electrons, and the two across it 1.89 each on average. These counts move charge from anions to cations, so they compare only between sites with like neighbours, and to about 0.03 electron. In our tests such counts followed large changes of a gradient, but not always those of about 10%.", "The remaining notes are on the crystal's structure and ground state.", "The gap in r²SCAN+U+rVV10 may be too narrow, but a U on Mo or W can also open a gap in a crystal that is really a metal."]}, "run_times": {"this_property": ["r²SCAN+U+rVV10 single point with electric field gradients (20 atoms, 64 k-points, spin-polarised): 35 s on 16 vCPUs (Intel Xeon).", "r²SCAN+U+rVV10 single point (20 atoms, 64 k-points, spin-polarised): 41 s on 16 vCPUs (Intel Xeon).", "Together these used 20 vCPU-minutes."]}}